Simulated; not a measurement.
{"formula": "CuHgF4", "space_group": "I4/mcm", "property": "relaxed structure and formation energy", "method": {"name": "r²SCAN+U (U = 3 eV on Cu)", "program": "our DFT code", "known_error": "On oxides, oxysalts and halides of mono- and divalent Cu in our tests, each left out of the fit of its elements' energies, it missed measured formation enthalpies by 0.02 eV per atom on average. Its competing phases and elements may have used any of our builds. Put on one zero, their energies agreed within 0.13 meV per atom in nine of ten, but about one magnetic run in fifty ended in another state."}, "notes": ["A learned potential took the relaxation's first steps, and DFT finished it. No distortion of lower symmetry was looked for, except any that an order of spins or orbitals brings, so the crystal may be unstable against one.", "The values with spin–orbit coupling rest on a further run, with no atom moved and the spins started along c. All the others leave it out. In our tests on six compounds, our DFT code and VASP differed by 0.01 eV per atom on average in the coupling's effect on the formation energy.", "The hull is built from a list of measured and predicted phases of these elements, in the same method. Most of those were relaxed by a learned potential and then loosely by DFT, which in a few left the potential's cell as it was.", "The energies of the metals with a U, and of O₂, F₂ and Cl₂, each have a shift that is fitted to measured formation enthalpies.", "The formation energy is relative to Cu's fitted energy, solid Hg and F₂'s fitted energy.", "Our list of phases has no other structure of this formula, so none was compared.", "Its gap is called direct or indirect in the zone of the magnetic cell, which is twice as large as the crystal's primitive cell and folds its bands.", "In our tests on five chlorides and bromides, the gap in r²SCAN with a U was up to 1.5 eV too narrow. We have tested no fluoride, whose gap may be several eV too narrow.", "With spin–orbit coupling a gap in r²SCAN+U is usually too narrow, so it needn't be nearer the real one than the gap without.", "r²SCAN+U can choose the wrong magnetic order, or give one to a crystal that really has none."], "caution": "Some of these results are doubtful; see the notes after them.", "values": {"formation_energy_eV_per_atom": -1.755, "energy_above_hull_meV_per_atom": 0, "band_gap_eV": 2.52, "gap_is_direct": false, "least_direct_gap_eV": 2.6, "density_g_per_cm3": 7.32, "volume_Å3_per_atom": 12.86, "magnetic_order": "antiferromagnetic", "kind_of_order_is_decided_in_this_method": true, "net_moment_μB_per_formula_unit": 0.0, "formation_energy_with_spin_orbit_eV_per_atom": -1.744, "band_gap_with_spin_orbit_eV": 2.41, "dimensions_of_bonding": 3, "is_polar": false, "nearest_neighbours_Å": {"Cu–F": 1.9, "Hg–F": 2.39}, "neighbours": {"Cu": "4 F at 1.90 Å [CuF₄ square, angles 87 to 93°]", "Hg": "8 F at 2.39 Å", "F": "1 Cu at 1.90 Å and 2 Hg at 2.39 Å"}, "shortest_distances_of_other_pairs_Å": {"Cu–Hg": 3.77, "Cu–Cu": 3.84, "Hg–Hg": 3.84}, "lowest_mixture_of_other_formulas": [{"formula": "CuF2", "space_group": "P2_1/c", "share_of_atoms": 0.5, "formation_energy_eV_per_atom": -1.878, "structure_is_from": "the Materials Project"}, {"formula": "HgF2", "space_group": "Fm-3m", "share_of_atoms": 0.5, "formation_energy_eV_per_atom": -1.628, "structure_is_from": "the Materials Project"}], "energy_above_that_mixture_meV_per_atom": -2}, "structure": {"cell": {"a": 5.432, "c": 10.458}, "sites": [["Cu", "4d", 0, 0.5, 0], ["Hg", "4a", 0, 0, 0.25], ["F", "16l", 0.1795, 0.6795, 0.1249]], "relaxed_in": "r²SCAN+U (U = 3 eV on Cu)", "before_relaxation": {"source": "a calculated one, made by putting other elements into a structure from the Materials Project or the Crystallography Open Database and relaxing it with the learned potential PET-OMat", "space_group": "I4/mcm", "cell": {"a": 5.559, "c": 10.565}, "sites": [["Cu", "4d", 0, 0.5, 0], ["Hg", "4a", 0, 0, 0.25], ["F", "16l", 0.1761, 0.6761, 0.1254]]}}, "notes_on_the_results": {"notes": ["The lowest orders that were compared lie within 1 meV per magnetic atom of each other, so in this method the crystal would order only below about 10 K, if at all, unless other pairs of spins couple more strongly.", "Through its 4 F, Cu shares corners with 8 Hg. Through its 8 F, Hg shares edges with 4 Hg, and corners with 8 Cu.", "The relaxed crystal is itself among the listed phases, one built by analogy with a form of CuCdF₄.", "Occupations of the d shells' natural orbitals, out of 1 for each spin, with U = 3 eV on Cu: Cu, majority 1.00 × 2, 0.99 × 3 and minority 1.00 × 2, 0.99, 0.98, 0.23.", "The electrons with a U may settle in several states, and this is the lowest that a search found in this cell.", "Its band edges weren't searched for again with spin–orbit coupling, so its gap with that may be too wide."]}, "run_times": {"relaxation_and_ground_state": ["Our DFT code, r²SCAN+U single point, 14 runs: from 4 s (12 atoms, 36 k-points, light settings) to 30 s (24 atoms, 32 k-points, spin-polarised, light settings) on 4 vCPUs, summing to 3.3 min.", "Our DFT code, r²SCAN+U search for the lowest filling of the orbitals, 2 runs (spin-polarised, light settings): 7 s (24 atoms, 8 k-points) and 22 s (12 atoms, 16 k-points) on 4 vCPUs (AMD EPYC).", "Our DFT code, r²SCAN+U relaxation (12 atoms, 75 k-points, spin-polarised, 6 steps): 14 s on 4 vCPUs (AMD EPYC).", "Our DFT code, r²SCAN+U relaxation, 3 runs (spin-polarised, 2 steps): from 7 s (12 atoms, 256 k-points) to 14 s (24 atoms, 128 k-points) on 16 vCPUs, summing to 30 s.", "Our DFT code, r²SCAN+U single point with band energies, 2 runs (24 atoms, 128 k-points, spin-polarised): 15 s (bands at 10 k-points) and 26 s (bands at 43 k-points) on 16 vCPUs (Intel Xeon).", "Our DFT code, r²SCAN+U single point with band energies (24 atoms, 18 k-points, bands at 12 k-points, spin-polarised): 27 s on 4 vCPUs (Intel Xeon).", "Our DFT code, r²SCAN+U+SOC single point with band energies (24 atoms, 18 k-points, bands at 12 k-points): 28 s on 16 vCPUs (Intel Xeon).", "Together these used 44 vCPU-minutes."]}}